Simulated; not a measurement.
{"formula": "Na6WP4", "space_group": "P6_3mc", "property": "vacancy", "of": {"defect": "P vacancy", "site": ["P", "6c", 0.1946, 0.8054, 0.6083], "charge": 0}, "method": {"name": "r²SCAN supercell, relaxed in a fixed cell", "program": "dft", "known_error": "In 25 pure metals the vacancy's energy was 0.3 eV from the measured one on average and up to 1.1 eV off, and five vacancies other than O's in compounds with a gap were 0.2 to 1.1 eV too low; no alloy or metallic compound was checked, and of magnetic compounds only two oxides, whose O vacancies were 0.3 and 0.9 eV too high."}, "notes": ["It is in a supercell of 66 atoms that repeats every 11.6 Å.", "In the compound the chemical potential of P is at most its element's, and wherever it is lower, the vacancy costs less by as much.", "Only the neutral defect was calculated, though in a crystal with a gap a charged one may cost less.", "An element's sites are numbered in the order in which the structure lists them.", "The values leave out spin–orbit coupling.", "The remaining notes are on the crystal's structure and ground state.", "The gap in r²SCAN is typically 20 to 30% too narrow, by our tests."], "structure": {"cell": {"a": 9.117, "c": 7.142}, "sites": [["Na", "6c", 0.1477, 0.8523, 0], ["Na", "6c", 0.4676, 0.5324, 0.3228], ["W", "2b", "1/3", "2/3", 0.7107], ["P", "2b", "1/3", "2/3", 0.0329], ["P", "6c", 0.1946, 0.8054, 0.6083]], "relaxed_in": "r²SCAN", "starting_structure": "a calculated one from the Materials Project"}, "values": {"formation_energy_with_its_atom_put_in_its_element_eV": 3.04, "the_same_with_no_atom_moved_eV": 3.47, "element_as": "black P (space group Cmce; measured enthalpies usually start from red P or else from white P, which lies higher)", "change_of_net_moment_muB": 1.0}, "ground_state": {"method": "r²SCAN", "program": "dft", "energy_above_hull_meV_per_atom": 0, "magnetic_order": "none"}, "notes_on_the_results": {"notes": ["Of the sites that DFT relaxed, the cheapest is P2.", "Relaxing moves the nearest atom, W, by 0.35 Å outwards.", "The crystal's gap in r²SCAN is 1.52 eV, and the vacancy leaves 1.0 electrons in it, about 1.0 eV above the valence band.", "A learned potential (PET-OMat) gave DFT its first guesses, and found no other low minimum by pushing the atoms around this vacancy. From the undistorted crystal, DFT reached the same energy. Also relaxed: P1, 0.13 eV higher (its largest move is Na's 0.18 Å and its highest filled level lies about 1.5 eV above the valence band)."]}, "run_times": {"this_property": ["The learned potential PET-OMat, relaxations of a supercell with a vacancy (65 atoms, 2 defect positions): 77 s on 16 vCPUs (AMD EPYC).", "r²SCAN relaxation in a fixed cell, 7 runs (4 k-points): from 22 s (65 atoms, 5 steps) to 67 s (65 atoms, spin-polarised, 5 steps) on 16 vCPUs (Intel Xeon), summing to 4.3 min.", "r²SCAN single point, 10 runs (65 atoms, spin-polarised): from 21 s (4 k-points) to 3.1 min (3×3×3 k-mesh) on 16 vCPUs (Intel Xeon), summing to 10 min.", "r²SCAN single point, 2 runs (22 atoms): 10 s (12 k-points) and 29 s (81 k-points) on 4 vCPUs (Intel Xeon).", "Together these used 4.2 vCPU-hours.", "Its runs, timed or not, include those on the perfect crystal, but not any shared ones behind its element's energy."]}}